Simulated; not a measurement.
{"formula": "Nd2MgRuO6", "space_group": "P2_1/c", "property": "electronic permittivity and Born charges", "method": {"name": "HSE06 perturbation theory, with the ions held, on the structure from r²SCAN, in its magnetic order", "program": "our DFT code", "known_error": "In our tests of HSE06 on 15 magnetic insulators, beside four in which it gave no value or didn't finish, the electronic permittivity was typically 6% from the measured one, and no crystal's mean error was much over 10%, except in two compounds of Eu, whose values were 20 and 51% too high, but no tested crystal had 4f in the core or had a moment on a 4d or 5d metal."}, "notes": ["The indices and the reflectance, at normal incidence, hold well below the gap and above the vibrations, and the polarisability is by Clausius and Mossotti's relation. A single permittivity is a mean over directions, and the single index and the reflectance follow from the mean electronic permittivity. The principal indices are listed lowest first, and the birefringence is their spread.", "Tensors have x along a and y in the plane of a and b, and a Born tensor is that of the atom at its site's listed position, with a row for each direction of the field. An element's sites are numbered in the structure's order.", "The structure's stability wasn't tested in HSE06.", "The remaining notes are on the crystal's structure and ground state.", "Nd is calculated as trivalent, with its 4f electrons held in the core, so their moment and levels are left out. Its PAW file is pslibrary's, regenerated with an added f projector that was set by agreement with VASP.", "r²SCAN can choose the wrong magnetic order, or give one to a crystal that really has none."], "caution": "Some of these results are doubtful; see the notes after them.", "values": {"electronic_permittivity": 4.75, "refractive_index": 2.18, "principal_refractive_indices": [2.167, 2.182, 2.191], "birefringence": 0.024, "reflectance_below_the_gap": 0.138, "electronic_polarisability_Å3_per_formula_unit": 16.0, "electronic_permittivity_tensor": [[4.75, 0, -0.05], [0, 4.76, 0], [-0.05, 0, 4.75]], "born_charges_e": [{"site": "Nd", "mean": 4.07, "tensor": [[4.18, -0.29, -0.26], [-0.17, 4.1, 0.16], [0.1, 0.44, 3.93]]}, {"site": "Mg", "mean": 2.56, "tensor": [[2.47, -0.27, 0.34], [0.16, 2.62, 0.04], [-0.24, 0.13, 2.58]]}, {"site": "Ru", "mean": 3.84, "tensor": [[3.83, 0.26, 0.36], [-0.06, 3.51, -0.15], [-0.02, 0.09, 4.2]]}, {"site": "O1", "mean": -2.46, "tensor": [[-2.38, -0.28, -0.51], [-0.31, -1.91, 0.29], [-0.52, 0.2, -3.09]]}, {"site": "O2", "mean": -2.4, "tensor": [[-2.79, 0.5, 0.12], [0.43, -2.24, -0.17], [0.25, -0.12, -2.17]]}, {"site": "O3", "mean": -2.41, "tensor": [[-2.17, -0.36, 0.3], [-0.36, -3.0, 0.5], [0.3, 0.46, -2.07]]}]}, "structure": {"cell": {"a": 5.47, "b": 5.692, "c": 9.437, "beta": 124.7}, "sites": [["Nd", "4e", 0.267, 0.0626, 0.7509], ["Mg", "2a", 0, 0, 0], ["Ru", "2d", 0.5, 0, 0.5], ["O", "4e", 0.1612, 0.0222, 0.2547], ["O", "4e", 0.2488, 0.6984, 0.0451], ["O", "4e", 0.3524, 0.2057, 0.0512]], "relaxed_in": "r²SCAN", "starting_structure": "a calculated one from the Open Quantum Materials Database"}, "ground_state": {"method": "r²SCAN", "program": "our DFT code", "energy_above_hull_meV_per_atom": 0, "magnetic_order_without_4f_moments": "ferromagnetic", "kind_of_order_is_decided_in_this_method": false}, "notes_on_the_results": {"notes": ["Where the gap without exact exchange is narrow or closed, as it is here, HSE06's electronic permittivity can be far off.", "The remaining notes are on the crystal's structure and ground state.", "The magnetic order is undecided, since the lowest states are too close to rank with confidence.", "Without a U, the gap in r²SCAN of a compound with moments on an open d shell can be several times too narrow.", "The ground state leaves out spin–orbit coupling, which is strong on Ru, and can change or remove the moments, and with them the order and any gap."]}, "run_times": {"this_property": ["Our DFT code, HSE06 single point (20 atoms, 36 k-points, spin-polarised): 5.1 min on 16 vCPUs (Intel Xeon).", "Our DFT code, HSE06 DFPT permittivity and Born charges with their ground state (20 atoms, 36 k-points, spin-polarised): 41 min on 32 vCPUs (Intel Xeon).", "Together these used 23 vCPU-hours."]}}